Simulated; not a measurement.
{"material": "amorphous Ge₁₅Sb₇As₅Se₇₃", "family": "selector and phase-change alloys", "design": {"base": "Se", "second": "As", "second_percent": 5, "third": "Ge", "third_percent": 15, "fourth": "Sb", "fourth_percent": 7}, "nominal_atomic_percent": {"As": 5.0, "Ge": 15.0, "Sb": 7.0, "Se": 73.0}, "method": "A learned potential (a NEP) cooled 6 melts of about 100 atoms (starting temperature 1200 K) at 0.7 K/ps, under 0.3 GPa, and another, PET-MAD, annealed them. r²SCAN+rVV10 then relaxed each glass's atoms and volume at 0 K. The melts were cooled under a load, which was chosen to bring six trial glasses near their measured densities. So fast a quench leaves more disorder than a real glass has, and the composition may really crystallise or unmix. The cells were relaxed in r²SCAN+rVV10 at one k-point, without spin, first by VASP and then more tightly by our DFT code, which moved a cell's atoms by up to 1.66 Å. The density, the neighbours, the spectrum and HSE06's levels are our DFT code's, of the cells as it left them. The moduli, the formation energy and any dielectric constant are VASP's, of the cells as VASP had left them. A cell counts as relaxed if no force is over 0.15 eV/Å. A learned potential proposes how the ions follow a strain or a field, and directions in which it slides are pinned. That can leave one cell's modulus a fifth too high. The moduli are Voigt's averages, an upper bound. Neighbours are counted within 0.4 Å of the sum of their covalent radii but not across four-membered rings, and their means are over the atoms. The mean bond length averages each kind of bond's median. The formation energy is from the elements' crystals and molecules, whose runs had their own cutoff and k-meshes, with no correction. The electrons' responses are plain r²SCAN's. The spectrum is our DFT code's, of independent electrons on a 2×2×2 mesh, with the empty bands raised by HSE06's shift. Tauc's line is fitted where α is 100,000 to 400,000 per cm. The index is at 1550 nm, from that spectrum alone. The index leaves out the defects' absorption, below the Tauc gap or under 0.25 eV in r²SCAN. From that cut up to the foot of the range of Tauc's fit, or to 0.2 eV above the cut if that is higher, ε₂ is capped by a curve of Tauc's form, (1 − cut/E)², which is scaled to meet the spectrum there, so that ε₂ falls to zero with no step. That shape is a choice. The index's standard error holds the cut and the cap still. A nearly gapless cell's index can be a fifth from the others'. In plain r²SCAN the mean gap of the cells is 0.88 eV at Γ, but 0.81 eV on the spectrum's mesh, so a gap at Γ can overstate a cell's band gap.", "check_against_measurements": {"summary": "Against measurements on chalcogenide films and glasses, this method's mean error, and its root-mean-square error in a change, were: density 3% low and 4% (32 cases, and 1 with no value); Young's modulus 14% low and 20% (32 cases); index 7% high and 11% (18 cases); dielectric constant κ 4% high and 24% (8 cases, and 2 with no value); Tauc gap 22% low and 29% (27 cases). Over amorphous materials of all sorts, they were 1% high and 2% for 50 bond lengths, and 1% high and 13% for 53 coordination numbers. Between like materials the Tauc gap did no better than predicting no change. There were too few cases to judge dielectric constant κ. No formation energy or thermal conductivity was compared. The check didn't have the cap on the spectrum, or our DFT code's relaxation, spectra and levels, so the errors with those are untested.", "properties": {"density": {"bar": "met", "least_change_taken_as_resolved": "10%"}, "Young's modulus": {"bar": "missed, with an error in a change of 20%, against a bar of 13% and 44% for predicting no change", "least_change_taken_as_resolved": "22%"}, "refractive index": {"bar": "missed, with an error in a change of 11%, against a bar of 3.5% and 22% for predicting no change", "least_change_taken_as_resolved": "13%"}, "mean bond length": {"bar": "missed, with an error in a change of 2.7% among films, against a bar of 2% and 22% for predicting no change", "least_change_taken_as_resolved": "4%"}, "mean coordination number": {"bar": "missed, with an error in a change of 13% (15% among films), against a bar of 10% and 69% for predicting no change", "least_change_taken_as_resolved": "17%"}}, "failed": {"Tauc gap, between like materials": "an error in a change of 29%, against a bar of 9% and 24% for predicting no change"}}, "density_g_per_cm3": {"mean": 4.432, "standard_error": 0.024, "cells": 6}, "youngs_modulus_gpa": null, "refractive_index": {"mean": 2.658, "standard_error": 0.019, "cells": 6}, "static_dielectric_constant": {"mean": 11.069, "standard_error": 0.258, "cells": 3}, "tauc_gap_ev": {"mean": 1.628, "standard_error": 0.046, "cells": 6}, "mean_coordination": {"mean": 2.443, "standard_error": 0.013, "cells": 6}, "mean_bond_length_angstrom": {"mean": 2.426, "standard_error": 0.003, "cells": 6}, "formation_energy_ev_per_atom": {"mean": -0.109, "standard_error": 0.002, "cells": 6}, "reuss_lower_bound_on_youngs_modulus_gpa": null, "neighbours": {"As": {"Ge": {"number": 0.033, "median_distance_angstrom": 2.481}, "Se": {"number": 2.967, "median_distance_angstrom": 2.427}}, "Ge": {"Se": {"number": 3.989, "median_distance_angstrom": 2.378}}, "Sb": {"Se": {"number": 3.167, "median_distance_angstrom": 2.629}}, "Se": {"As": {"number": 0.203, "median_distance_angstrom": 2.427}, "Ge": {"number": 0.82, "median_distance_angstrom": 2.378}, "Sb": {"number": 0.304, "median_distance_angstrom": 2.629}, "Se": {"number": 0.689, "median_distance_angstrom": 2.36}}}, "spectrum": {"note": "Near and below the gap it includes the defect states that so fast a quench leaves. There one cell's transition can dominate, and so coarse a mesh can exaggerate it.", "photon_energy_ev": [0.6, 1.1, 1.6, 2.1, 2.6, 3.1, 3.6, 4.1, 4.6], "epsilon_2": [0.0, 0.095, 0.331, 1.475, 4.029, 6.511, 7.747, 8.052, 7.698]}, "each_cells_hse06_gap_between_levels_at_gamma_ev": [1.009, 1.641, 1.71, 1.25, 1.708, 0.766], "hse06_shift_of_the_spectrum_ev": 0.538, "each_cells_refractive_index": [2.615, 2.685, 2.716, 2.66, 2.678, 2.594], "notes_on_the_results": {"why_null": "Values of youngs_modulus_gpa and reuss_lower_bound_on_youngs_modulus_gpa that aren't known to be sound are left out.", "remarks": ["Cell 4 gave no response to a field. As VASP had left it, its gap in r²SCAN is under 0.25 eV, which is too narrow for a finite field.", "HSE06's highest filled and lowest empty levels at Γ may be a defect's.", "HSE06's shift is how much further apart it puts the six levels on each side of the gap, on average, than r²SCAN does.", "Tauc's line is fitted to the cells' mean r²SCAN spectrum of independent electrons, raised by HSE06's shift, where α is 100,000 to 400,000 cm⁻¹.", "The cells that have a spectrum have a mean density of 4.432 g/cm³.", "The index depends on the place and the shape of its cut. With a linear ramp from 0.2 eV below the cut to 0.2 eV above it, in place of the cap, it would be 2.672."]}, "run_times": ["melt and quench on a learned NEP in LAMMPS, and an anneal on PET-MAD-S 1.6, 6 runs (100 atoms): 949 to 1,530 s each on 4 vCPUs (AMD EPYC).", "r²SCAN+rVV10 relaxation in our DFT code, 6 runs (100 atoms): 96 to 420 s each on 8 vCPUs (AMD EPYC, Intel Xeon).", "r²SCAN optical spectrum and HSE06 levels in our DFT code, 6 runs (100 atoms): 113 to 292 s each on 16 vCPUs (AMD EPYC, Intel Xeon)."]}